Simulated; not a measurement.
{"formula": "SrCa3N2Br2", "space_group": "Pm", "property": "effective masses", "method": {"name": "r²SCAN without spin–orbit coupling or phonons, as the bare bands' conductivity masses, averaged over each edge's carriers at 300 K", "program": "The DFT code and BoltzTraP2 26.3.1", "known_error": "We have no test on bands as narrow as its holes', whose masses depend strongly on the functional, and whose real carriers often hop as small polarons, while in our tests the electrons' masses of 12 semiconductors were 8% off HSE06's."}, "notes": ["A carrier's mass is the harmonic mean over directions.", "The distance to the next band is the least at one k-point, among the states within 0.1 eV of the edge.", "Coordinates of k are in the reciprocal axes of the conventional cell.", "The remaining notes are on the crystal's structure and ground state.", "The gap in r²SCAN is typically 20 to 30% too narrow, by our tests."], "values": {"electron_mass_mₑ": 0.65, "electron_masses_by_direction_mₑ": {"at 7° from [10−1]": 0.55, "along b": 0.68, "along [101]": 0.73}, "electron_density_of_states_mass_mₑ": 0.8, "effective_density_of_conduction_states_at_300_K_per_cm3": 1.8e+19, "conduction_bottom_at": "zone-boundary point k = (0.5, 0.5, −0.5)", "distance_to_the_next_conduction_band_eV": 0.09, "hole_mass_mₑ": 12, "hole_masses_by_direction_mₑ": {"along b": 6.8, "at 5° from a": 16, "at 5° from the normal to the ab plane": 30}, "hole_density_of_states_mass_mₑ": 15, "effective_density_of_valence_states_at_300_K_per_cm3": 1.5e+21, "valence_top_at": "zone-boundary point k = (0.5, 0.5, −0.5)", "distance_to_the_next_valence_band_eV": 0.0}, "structure": {"cell": {"a": 6.513, "b": 3.759, "c": 7.338, "beta": 107.29}, "sites": [["Sr", "1a", 0, 0, 0], ["Ca", "1a", 0.4543, 0, 0.3661], ["Ca", "1b", 0.5046, 0.5, 0.0223], ["Ca", "1b", 0.9551, 0.5, 0.3656], ["N", "1a", 0.725, 0, 0.1929], ["N", "1b", 0.2367, 0.5, 0.1951], ["Br", "1a", 0.2345, 0, 0.6838], ["Br", "1b", 0.7195, 0.5, 0.6756]], "relaxed_in": "r²SCAN", "starting_structure": "a calculated one from the Materials Project"}, "ground_state": {"method": "r²SCAN", "program": "dft", "energy_above_hull_meV_per_atom": 13, "magnetic_order": "none"}, "run_times": {"this_property": ["r²SCAN single point with band energies (8 atoms, 48 k-points, bands at 91 k-points): 17 s on 4 vCPUs (Intel Xeon).", "r²SCAN single point with band energies, 4 runs (8 atoms, 48 k-points): from 7 s to 22 s (both of those: bands at 320 k-points) on 16 vCPUs, summing to 60 s.", "BoltzTraP2, band interpolation and Boltzmann transport (8 atoms, 6 bands, 612 irreducible k-points): 11 s on 4 vCPUs (AMD EPYC).", "Together these used 18 vCPU-minutes."]}}